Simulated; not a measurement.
{"formula": "Ag2Mg3(AsO4)3", "space_group": "C2/c", "property": "electric field gradients and quadrupole couplings", "method": {"name": "r²SCAN", "program": "dft", "known_error": "In our tests on 74 crystals, none a known magnet or with a U, 83 quadrupole couplings lay typically 10% from the measured ones, but small ones can be far off, and in four salts with nearly degenerate d orbitals Fe's Mössbauer splittings were mostly 1.6 to 3 times too large."}, "notes": ["The gradients are for atoms at rest. Vzz is the tensor's principal value of largest size. A coupling is the size of eQVzz/h, for the isotope's tabulated quadrupole moment Q (Stone, IAEA, INDC(NDS)-0833, 2021). A site's number counts its element's sites in the structure's order.", "The gradients are those of the magnetic state, whose order, uneven filling of the orbitals or slight distortion can give a site a gradient or an asymmetry that the structure's symmetry forbids. Where it makes a site's atoms differ, the largest is given. An NQR line leaves out the hyperfine field of that order, which would split it.", "The remaining notes are on the crystal's structure and ground state.", "r²SCAN can choose the wrong magnetic order, or give one to a crystal that really has none."], "caution": "Some of these results are doubtful; see the notes after them.", "values": {"sites": {"Ag1": {"Vzz_1e21_V_per_m2": -17.3, "asymmetry": 0.43}, "Ag2": {"Vzz_1e21_V_per_m2": -5.6, "asymmetry": 0.28}, "Mg1": {"Vzz_1e21_V_per_m2": -0.92, "asymmetry": 0.36, "isotope": "25Mg", "quadrupole_coupling_size_MHz": 4.45, "highest_NQR_line_MHz": 1.3}, "Mg2": {"Vzz_1e21_V_per_m2": -0.83, "asymmetry": 0.89, "isotope": "25Mg", "quadrupole_coupling_size_MHz": 3.99, "highest_NQR_line_MHz": 1.07}, "As1": {"Vzz_1e21_V_per_m2": 6.9, "asymmetry": 0.61, "Vzz_axis": "at 90° to its shortest bond (to O)", "isotope": "75As", "quadrupole_coupling_size_MHz": 51.9, "highest_NQR_line_MHz": 27.5}, "As2": {"Vzz_1e21_V_per_m2": -3.12, "asymmetry": 0.62, "Vzz_axis": "at 37° to its shortest bond (to O)", "isotope": "75As", "quadrupole_coupling_size_MHz": 23.4, "highest_NQR_line_MHz": 12.5}, "O1": {"Vzz_1e21_V_per_m2": 13.4, "asymmetry": 0.15, "isotope": "17O", "quadrupole_coupling_size_MHz": 8.3, "highest_NQR_line_MHz": 2.48}, "O2": {"Vzz_1e21_V_per_m2": -10.8, "asymmetry": 0.99, "isotope": "17O", "quadrupole_coupling_size_MHz": 6.69, "highest_NQR_line_MHz": 1.77}, "O3": {"Vzz_1e21_V_per_m2": 12.5, "asymmetry": 0.71, "isotope": "17O", "quadrupole_coupling_size_MHz": 7.72, "highest_NQR_line_MHz": 2.14}, "O4": {"Vzz_1e21_V_per_m2": 12.9, "asymmetry": 0.28, "isotope": "17O", "quadrupole_coupling_size_MHz": 7.99, "highest_NQR_line_MHz": 2.36}, "O5": {"Vzz_1e21_V_per_m2": 12.2, "asymmetry": 0.67, "isotope": "17O", "quadrupole_coupling_size_MHz": 7.58, "highest_NQR_line_MHz": 2.12}, "O6": {"Vzz_1e21_V_per_m2": 12.9, "asymmetry": 0.23, "isotope": "17O", "quadrupole_coupling_size_MHz": 8.0, "highest_NQR_line_MHz": 2.37}}}, "structure": {"cell": {"a": 12.275, "b": 13.155, "c": 6.673, "beta": 112.75}, "sites": [["Ag", "4a", 0, 0, 0], ["Ag", "4e", 0, 0.4959, 0.25], ["Mg", "4e", 0, 0.7496, 0.25], ["Mg", "8f", 0.2177, 0.1585, 0.6254], ["As", "4e", 0, 0.2778, 0.25], ["As", "8f", 0.2381, 0.1182, 0.1284], ["O", "8f", 0.0389, 0.2089, 0.4795], ["O", "8f", 0.1048, 0.3659, 0.2578], ["O", "8f", 0.1145, 0.3784, 0.8135], ["O", "8f", 0.162, 0.1685, 0.8811], ["O", "8f", 0.1914, 0.0029, 0.628], ["O", "8f", 0.217, 0.1878, 0.3216]], "relaxed_in": "r²SCAN", "starting_structure": "a guess, made by putting other elements into another crystal's structure, and relaxing or resizing it with learned potentials"}, "ground_state": {"method": "r²SCAN", "program": "dft", "energy_above_hull_meV_per_atom": 0, "magnetic_order": "antiferromagnetic", "kind_of_order_is_decided_in_this_method": false}, "notes_on_the_results": {"notes": ["By Löwdin's projections, As1's p orbital along the axis of Vzz holds 0.66 electrons, and the two across it 0.67 each on average; As2's p orbital along the axis of Vzz holds 0.67 electrons, and the two across it 0.66 each on average. These counts move charge from anions to cations, so they compare only between sites with like neighbours, and to about 0.03 electron. In our tests an imbalance of under 0.2 electron followed the gradient poorly.", "Where the asymmetry is near 1, Vzz's sign and axis say little.", "The remaining notes are on the crystal's structure and ground state.", "The magnetic order is undecided, since the lowest states are too close to rank with confidence.", "Without a U, the gap in r²SCAN of a compound with moments on an open d shell can be several times too narrow."]}, "run_times": {"this_property": ["r²SCAN single point with electric field gradients (40 atoms, 90 k-points, spin-polarised): 97 s on 16 vCPUs (AMD EPYC).", "r²SCAN single point (40 atoms, 90 k-points, spin-polarised): 1.8 min on 16 vCPUs (AMD EPYC).", "Together these used 54 vCPU-minutes."]}}